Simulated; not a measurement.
{"formula": "CaGa5", "space_group": "Immm", "property": "optical response and colour of a metal", "method": {"name": "r²SCAN", "program": "dft", "known_error": "In our tests on 21 metals, its reflectance near 633 nm missed the measured one by 4 percentage points in the median, but by 19 to 28 in copper, TiN and AuAl₂, and in an earlier test by 38 in VN."}, "notes": ["The spectrum is that of independent particles, without local fields or spin–orbit coupling. The free electrons' damping isn't calculated, but taken as 0.1 eV. The transitions between bands are smeared by 0.1 eV, and their lifetimes, which would smooth peaks and dips, are left out.", "A reflectance is a flat surface's at normal incidence, and the colour is that of its mirror reflection in daylight. They and ε are means over polarisations. The film is free-standing and has that mean ε, and the sunlight is AM1.5G. The sphere is far smaller than the wavelength, and a value for a range is a mean over photon energy.", "The lowest plasmon is taken as the first energy at which ε₁ rises through zero with an ε₂ under 2, or under 5 if that zero is sharp. The strongest peak of energy loss can lie far higher. Over 8 eV ε₁ often grazes zero, so the plasmon can be many eV wide, and another zero could have counted. Its energy hasn't been tested against measurement."], "caution": "The crystal's structure or ground state is in some doubt; see the notes after the results.", "values": {"unscreened_plasma_energy_of_free_electrons_eV": 6.33, "least_unscreened_plasma_energy_over_polarisations_eV": 5.21, "polarisation_of_plasmon_and_onset": "along a", "lowest_plasmon_eV": 13.24, "interband_onset_eV": null, "reflectance_percent": {"450 nm": 72, "550 nm": 75, "633 nm": 75, "650 nm": 75}, "permittivity_at_633_nm": {"ε1": -25, "ε2": 35}, "interband_ε2": {"0.5 eV": 50, "0.75 eV": 48, "1 eV": 59, "1.25 eV": 56, "1.5 eV": 53, "2 eV": 33, "3 eV": 15, "5 eV": 3.9}, "plasmonic_quality_−ε1/ε2_at_633_nm": 0.71, "colour_CIELAB": {"L*": 89, "a*": -1, "b*": 2, "C*": 2}, "sunlight_absorbed_by_an_opaque_piece_percent": 26, "daylight_through_a_10_nm_film_percent": 12, "width_of_hyperbolic_range_eV": 0.0, "absorption_of_a_small_sphere_in_water_um2_per_um3": {"400 to 700 nm": 8.1, "700 to 1350 nm": 2.5}, "mean_interband_ε2_from_800_to_2500_nm": 54}, "structure": {"cell": {"a": 4.17, "b": 6.975, "c": 8.176}, "sites": [["Ca", "2a", 0, 0, 0], ["Ga", "2d", 0.5, 0, 0.5], ["Ga", "8l", 0, 0.1951, 0.338]], "relaxed_in": "r²SCAN", "starting_structure": "a calculated one from the Alexandria database"}, "ground_state": {"method": "r²SCAN", "program": "dft", "energy_above_hull_meV_per_atom": 95, "magnetic_order": "none"}, "notes_on_the_results": {"notes": ["The free electrons' plasma energy is 6.33 eV (7.7 along a, 5.2 along b and 5.8 along c). The plasmon is given for light polarised along a, where the crystal conducts best. With the transitions between bands, the lowest plasmon lies at 13.24 eV, where that polarisation's ε₁ rises through zero and ε₂, with the free electrons' part, is 0.13.", "Up to 8 eV, the mean ε₂ of the transitions between bands has a local peak of 59 at 1.0 eV. For light polarised along a, the ε₂ of the transitions between bands is already over 1 at 0.3 eV, the lowest energy that is looked at, so no onset is given. A clear window, in which it stays under 1 just above the plasmon, is looked for only where the plasmon lies under 5 eV.", "At 633 nm, by axis, ε is −34 + 37i along a, −11 + 27i along b and −30 + 42i along c. Depending on the polarisation, it reflects 80% along a, 67% along b and 78% along c, a contrast of 13 points.", "The absorption of a small sphere of it in water has no strong, clear peak between 0.5 and 5 eV, but rises to 93 μm² per μm³ by 5 eV. The sphere's plasmon needs ε₁ near −3.5 and a small ε₂.", "From 0.72 eV to 1.36 eV, ε₁ is negative for one polarisation and positive for another. But to count as hyperbolic it has to be larger in size than ε₂ in both, and no such range is 0.05 eV wide. Within that stretch it comes nearest at 0.81 eV, where ε is −55 + 66i along a, −4.1 + 44i along b and 11 + 71i along c.", "The remaining notes are on the crystal's structure and ground state.", "Another structure of this formula, one built by analogy with a form of YbGa₅, in space group I4/mmm, lies 85 meV per atom below the crystal."]}, "run_times": {"this_property": ["r²SCAN single point with independent-particle optics (6 atoms, 540 k-points, 270-point k-mesh for the optics, 78 bands, k·p interpolation between the k-points): 46 s on 4 vCPUs (Intel Xeon)."]}}